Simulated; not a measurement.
{"formula": "Cr5Ir6Si", "space_group": "Immm", "property": "Bader charges", "method": {"name": "r²SCAN, with Bader's analysis of the density", "program": "our DFT code", "known_error": "In our tests on over 100 crystals, our DFT code's and VASP's mean charges of an element differed by 0.01 e in the median, and by about 0.3 e at most, in perchlorates, where our DFT code's match a calculation with all the electrons."}, "notes": ["Sites are numbered by element in the order of the structure's list, and are given only where an element's atoms differ by 0.05 e or more.", "A Bader charge is not an oxidation state: in a salt it's usually smaller, and in an alloy it also counts how the atoms share the space.", "Our own script averages the atoms' charges, and gives any maximum of the density on a bond between two like atoms of a non-metal or metalloid to those atoms.", "Electrons between the atoms, as in an electride, count as an atom's unless the density has a maximum there.", "The values leave out spin–orbit coupling.", "The remaining notes are on the crystal's structure and ground state.", "r²SCAN can give a metal moments that are too large, or that the real one lacks, and can choose the wrong order.", "r²SCAN's large moments on Cr made several metals' volumes over 5% too large in our tests."], "structure": {"cell": {"a": 3.985, "b": 6.893, "c": 11.794}, "sites": [["Cr", "2a", 0, 0, 0], ["Cr", "4i", 0, 0, 0.3119], ["Cr", "4j", 0.5, 0, 0.1503], ["Ir", "4h", 0, 0.2136, 0.5], ["Ir", "8l", 0, 0.2714, 0.1662], ["Si", "2d", 0.5, 0, 0.5]], "relaxed_in": "r²SCAN", "starting_structure": "a calculated one from the Alexandria database"}, "values": {"mean_charges_e": {"Cr": 1.0, "Ir": -1.03, "Si": 1.2}, "charges_of_unlike_sites_e": {"Cr1": 0.93, "Cr2": 1.05, "Cr3": 0.98, "Ir1": -1.08, "Ir2": -1.01}, "mean_basin_volumes_Å3": {"Cr": 9.4, "Ir": 17.8, "Si": 8.2}}, "ground_state": {"method": "r²SCAN", "program": "our DFT code", "energy_above_hull_meV_per_atom": 0, "magnetic_order": "antiferromagnetic"}, "run_times": {"this_property": ["Our DFT code, r²SCAN single point with Bader charges (24 atoms, 270 k-points, spin-polarised): 2.0 min on 16 vCPUs (AMD EPYC)."]}}